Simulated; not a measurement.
{"formula": "SrRu2IrGa4", "space_group": "R-3m", "property": "electric field gradients and quadrupole couplings", "method": {"name": "r²SCAN", "program": "dft", "known_error": "These runs use's own PAW data, which differ from the ground state's."}, "notes": ["The gradients are for atoms at rest. Vzz is the tensor's principal value of largest size. A coupling is the size of eQVzz/h, for the isotope's tabulated quadrupole moment Q (Stone, IAEA, INDC(NDS)-0833, 2021). A site's number counts its element's sites in the structure's order.", "Spin–orbit coupling is left out, which can move the gradients at and beside Ir. In our tests it moved some heavy elements' by next to nothing, and Bi's in Bi₂Se₃ by over half."], "caution": "Some of these results are doubtful; see the notes after them.", "values": {"sites": {"Sr": {"Vzz_1e21_V_per_m2": -1.75, "asymmetry": 0.0, "isotope": "87Sr", "quadrupole_coupling_size_MHz": 12.9, "highest_NQR_line_MHz": 2.15}, "Ru": {"Vzz_1e21_V_per_m2": 1.13, "asymmetry": 0.0, "isotope": "101Ru", "quadrupole_coupling_size_MHz": 12.6, "highest_NQR_line_MHz": 3.78}, "Ir": {"Vzz_1e21_V_per_m2": -5.01, "asymmetry": 0.0, "Vzz_axis": "along c (towards a neighbouring Ga)", "isotope": "191Ir", "quadrupole_coupling_size_MHz": 98.8, "highest_NQR_line_MHz": 49.4}, "Ga1": {"Vzz_1e21_V_per_m2": 5.23, "asymmetry": 0.0, "isotope": "69Ga", "quadrupole_coupling_size_MHz": 21.6, "highest_NQR_line_MHz": 10.8}, "Ga2": {"Vzz_1e21_V_per_m2": 2.94, "asymmetry": 0.0, "isotope": "69Ga", "quadrupole_coupling_size_MHz": 12.2, "highest_NQR_line_MHz": 6.08}}}, "structure": {"cell": {"a": 4.214, "c": 27.794}, "sites": [["Sr", "3a", 0, 0, 0], ["Ru", "6c", 0, 0, 0.2298], ["Ir", "3b", 0, 0, 0.5], ["Ga", "6c", 0, 0, 0.1328], ["Ga", "6c", 0, 0, 0.4087]], "relaxed_in": "r²SCAN", "starting_structure": "a calculated one from the Alexandria database"}, "ground_state": {"method": "r²SCAN", "program": "dft", "energy_above_hull_meV_per_atom": 109, "magnetic_order": "none"}, "notes_on_the_results": {"notes": ["By Löwdin's projections in the DFT code, Ir's d orbitals hold 8.12 electrons, and dxy + dx²−y² − (dxz + dyz)/2 − dz² is −0.01, with z along the axis of Vzz. These counts move charge from anions to cations, so they compare only between sites with like neighbours, and to about 0.03 electron. A positive imbalance makes Vzz more positive, but uneven p orbitals, which aren't counted, often outweigh it.", "The gradient at Ir is less sure than the known error says.", "At Sr, Ru, Ga1 and Ga2, a coarser mesh of k-points may change the gradient by up to a quarter, or by 0.04 × 10²¹ V/m² where it is small."]}, "run_times": {"this_property": ["r²SCAN single point with electric field gradients (8 atoms, 3,267 k-points): 90 s on 4 vCPUs (Intel Xeon).", "r²SCAN single point with electric field gradients on a coarser k-mesh as a check (8 atoms, 1,350 k-points): 49 s on 4 vCPUs (Intel Xeon).", "r²SCAN single point (8 atoms, 722 k-points): 30 s on 4 vCPUs (Intel Xeon).", "Together these used 11 vCPU-minutes."]}}